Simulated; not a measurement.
{"property": "hyperfine couplings of a paramagnetic defect, as ESR and ENDOR would see them", "host": "SiGe, ordered as zinc blende (the real alloy is random)", "formula": "SiGe", "defect": "an interstitial vanadium (V, which isn't a vacancy)", "symbol": "V_i", "charge": 2, "spin_S": "3/2", "method": "Every coupling is calculated by DFT, and not measured, in the plane-wave PAW program VASP 6.6.1 (a patched build), with the tensors as in Szász, Hornos, Marsman and Gali (Phys. Rev. B 88, 075202). Each is under its method's name: the screened hybrid HSE06; DD-PBE0, an unscreened hybrid with a share of 1/ε∞ = 0.081 of exact exchange (with ε∞ from HSE06 in our DFT code); the meta-GGA r²SCAN; or the GGA PBEsol. With less exact exchange a trapped carrier tends to spread further. The cell has 216 sites, on r²SCAN's lattice from our DFT code, with the Γ point alone, a cutoff of 400 eV and the PAW files Ge_GW, Si_GW and V_pv. The starting structure and the spin came from an earlier search over sites, shapes and spins, in r²SCAN and HSE06 in our DFT code. HSE06 relaxed it at that spin, aiming at forces under 0.05 eV/Å. Each method was then made self-consistent at that one structure and spin, from HSE06's orbitals. To show the one k-point's error, which is probably smaller in the hybrids, PBEsol was also run on a 2×2×2 Monkhorst–Pack mesh. The contact term includes VASP's perturbative term for the core's polarisation at V, which VASP finds with a GGA's potential in every method. It leaves out the frozen core's polarisation at Ge and Si. No quadrupole coupling is given for Ge, as the field gradient there depends too much on the PAW file or on spin–orbit coupling. No zero-field splitting is given, since this method can't give one for spins on heavier atoms or on separate anions. The calculation is scalar-relativistic, with no spin–orbit coupling, and so has no g shift and no orbital term. It has no vibrations either. Nuclear spins, moments and abundances are from EasySpin's table, after Stone (IAEA INDC(NDS)-0658 and 0650). For V the quadrupole moment is from Stone's later table (INDC(NDS)-0833).", "lab_check": "For transition-metal guests' own nuclei, the method missed its check against 28 measured couplings: HSE06's median error in a coupling's size was 39%, with 8 within 30%. DD-PBE0's was 39%, r²SCAN's 51% and PBEsol's 48%. Even the 16 d³ and d⁵ ions of V to Fe, which have little orbital moment, were all too small in size in HSE06, by 30 to 57%. The 5 d⁷ and d⁸ ions of Co, Ni and Cu, whose orbital term is left out, were all too large, by 15 to 216%. For nuclei other than transition-metal guests' own, the method passed its check against 73 measured couplings of 45 centres: HSE06's median error in a coupling's size was 7%, with 65 within 30%. DD-PBE0's was 7%, r²SCAN's 10% and PBEsol's 19%. HSE06's median error in 16 measured quadrupole couplings' sizes was 8%, and 58 of 71 centres had the point group of their source's model. Signs weren't checked, and many of the measured values were read from abstracts or from others' tables. Another 8 measured centres have no finished calculation.", "known_error": "In tests in HSE06 on a few centres, the largest coupling of the atom with the most spin changed by up to 7% in a cell twice as large (5 centres, in SiC, AlN, Si₃N₄ and HfO₂), by up to 3% with a higher cutoff and finer grids (9 centres), and by under 1% when relaxed further (10). In the first two of those tests, weaker couplings changed by up to 11% and 6%. All of those were at the Γ point. For five more centres in smaller cells of InGaZnO₄, In₂O₃ and ZnO, three of them at a mean-value point, the higher cutoff and finer grids changed none by over 4%. In narrower gaps the spin reaches further, and the errors are larger: for Se⁺ in Si, in PBEsol, 512 sites on a mesh changed the nearest Si's coupling by about 20%, and a weaker one by over a factor of two. Each PAW file was tested on a few small radicals or free ions, against all-electron X2C in PySCF in the same functional, with the coupling's operator by our own code. Each isotope below has VASP's error in a for the worst test with s-like spin, and for the worst with pure p or d spin, whose a comes from polarisation alone, where there was such a test. Those errors are percentages of the all-electron HSE06 value, and a positive one lies on the side away from zero. With p or d spin, much of r²SCAN's and PBEsol's difference from HSE06 in a is this error in the core's treatment, so b and the atoms' spins compare the functionals more fairly. The field gradients weren't tested in that way. Quadrupole couplings of B, Zn, Ga, Ge and In may be somewhat off. Searching 47 defects again, with three times the random moves, found a state that was over 0.1 eV lower at 5 of their 154 stable charges (3%), all in oxides.", "definitions": "Couplings are for H = S·A·I, with the state's whole spin S, and include the sign of the isotope's magnetic moment. The isotropic part a is the contact term. The axial part b is half of the dipolar principal value of largest size, so an axial tensor has a + 2b along its axis and a − b across it. At g = 2, 28.0 MHz splits a line by 1 mT. Vzz is the electric field gradient's principal value of largest size, and η is |Vxx − Vyy|/|Vzz|. In the methods other than HSE06, b and Vzz are from the principal values whose axes lie nearest to HSE06's. An atom's spin is the net spin, in electrons, of all the space that is nearer to it than to any other atom, so a vacancy's is shared among its neighbours. The parts by angular momentum are those within its PAW sphere, which misses much of a diffuse orbital and can take in some of a neighbour's. Places are in Å from the defect's middle. They and the axes are in the Cartesian frame of the primitive cell below. A small v is a vacancy.", "notes": ["Spin lies in the d shell of V. Except in high-spin d⁵ and octahedral d³, the missing orbital term can change its couplings by up to a factor of three, or even their sign."], "structure_in_HSE06": {"in_words": "One V lies between the sites, with 4 Si at 2.51 Å and 6 Ge at 2.81 to 2.82 Å.", "atoms_as_element_x_y_z_spin": ["V 0.00 0.00 0.00 2.49", "Si -1.45 -1.45 -1.45 0.01", "Si -1.45 1.45 1.45 0.01", "Si 1.45 -1.45 1.45 0.01", "Si 1.45 1.45 -1.45 0.01", "Ge 0.00 -2.81 0.00 0.05", "Ge 0.00 0.00 2.81 0.05", "Ge 2.81 0.00 0.00 0.05", "Ge 0.00 0.00 -2.82 0.05", "Ge -2.82 0.00 0.00 0.05", "Ge 0.00 2.82 0.00 0.05"]}, "spin_on_all_atoms_by_element": {"HSE06": {"Ge": 0.45, "Si": 0.06, "V": 2.49}, "DD-PBE0": {"Ge": 0.56, "Si": 0.19, "V": 2.25}, "r²SCAN": {"Ge": 0.56, "Si": 0.12, "V": 2.32}, "PBEsol": {"Ge": 0.73, "Si": 0.38, "V": 1.89}, "PBEsol on the mesh": {"Ge": 0.6, "Si": 0.31, "V": 2.09}}, "isotopes": {"⁵¹V": {"I": "7/2", "γ/2π_MHz/T": 11.213, "Q_barn": -0.052, "natural_abundance_percent": 99.75, "tests_on_radicals": {"with pure d spin": {"all_electron_a_in_HSE06_MHz": -278, "VASP's_error_percent": {"HSE06": 1, "PBEsol": 5}}}}, "²⁹Si": {"I": "1/2", "γ/2π_MHz/T": -8.465, "natural_abundance_percent": 4.6832, "tests_on_radicals": {"with s-like spin": {"all_electron_a_in_HSE06_MHz": -416, "VASP's_error_percent": {"HSE06": 1, "r²SCAN": -5, "PBEsol": 2}}, "with pure p spin": {"all_electron_a_in_HSE06_MHz": -145, "VASP's_error_percent": {"HSE06": 3, "r²SCAN": -15, "PBEsol": 8}}, "VASP's_error_in_b_in_HSE06_percent": -1}}, "⁷³Ge": {"I": "9/2", "γ/2π_MHz/T": -1.49, "Q_barn": -0.19, "natural_abundance_percent": 7.73, "tests_on_radicals": {"with s-like spin": {"all_electron_a_in_HSE06_MHz": -209, "VASP's_error_percent": {"HSE06": 1, "r²SCAN": -2, "PBEsol": 1}}, "with pure p spin": {"all_electron_a_in_HSE06_MHz": -60.2, "VASP's_error_percent": {"HSE06": -3, "r²SCAN": -14, "PBEsol": 0}}, "VASP's_error_in_b_in_HSE06_percent": 1}}}, "about_the_shells": "No symmetry was imposed on the runs. The approximate point group has those of the crystal's operations that keep the nearby atoms within 0.07 Å (0.2 Å in a flexible network, if its bonds match), and the main spins and their couplings within 15%, in HSE06 or on a mesh if one was run. Spins and tensors are averaged over it, since the supercell and its k-point often have less symmetry than the defect. Where they split like nuclei by more than that, the group found is too low. A shell is the nuclei of one element that lie about as far from the defect's middle and whose principal values match within about 5% of the largest, by symmetry or by chance. Its values are their mean, and its place, neighbours and axis are those of one of them. Only the defect's own atoms, those with the most spin and the most strongly coupled are given, and none that lies nearly as close to the defect's image in the next cell. The values are for one frozen structure, whose spin can be gathered on fewer atoms than ESR finds. A real centre that hops or tunnels between like distortions shows their average, and one on another of the host's sites may differ.", "approximate_point_group": "Td", "shells": [{"nucleus": "⁵¹V", "count": 1, "role": "the defect's own and the one with the most spin in HSE06", "place_Å": "0.00 0.00 0.00", "neighbours": "4 Si at 2.51 Å and 6 Ge at 2.81 to 2.82 Å", "spin_on_each_atom": {"HSE06": 2.487, "DD-PBE0": 2.251, "r²SCAN": 2.324, "PBEsol": 1.886, "PBEsol on the mesh": 2.094}, "spin_in_its_sphere_in_HSE06": {"s": 0.02, "p": 0.022, "d": 2.257}, "isotropic_a_MHz": {"HSE06": -68.8, "DD-PBE0": -57.0, "PBEsol": -49.6, "PBEsol on the mesh": -51.9}, "core's_part_of_a_in_HSE06_MHz": -196, "axial_b_MHz": {"HSE06": 0.0, "DD-PBE0": 0.0, "r²SCAN": 0.0, "PBEsol": 0.0, "PBEsol on the mesh": 0.0}, "principal_values_in_HSE06_MHz": [-68.8, -68.8, -68.8], "quadrupole_coupling_eQVzz/h_MHz": {"HSE06": 0.0, "DD-PBE0": 0.0, "r²SCAN": 0.0, "PBEsol": 0.0, "PBEsol on the mesh": 0.0}}, {"nucleus": "²⁹Si", "count": 4, "place_Å": "-1.45 1.45 1.45", "from_the_nearest_atom_with_the_most_spin_Å": 2.51, "neighbours": "4 Ge at 2.39 to 2.47 Å and 1 V at 2.51 Å", "spin_on_each_atom": {"HSE06": 0.012, "DD-PBE0": 0.029, "r²SCAN": 0.018, "PBEsol": 0.043, "PBEsol on the mesh": 0.045}, "spin_in_its_sphere_in_HSE06": {"s": -0.006, "p": -0.018, "d": 0.01}, "isotropic_a_MHz": {"HSE06": 16.4, "DD-PBE0": 12.8, "r²SCAN": 17.1, "PBEsol": 7.64, "PBEsol on the mesh": 9.12}, "axial_b_MHz": {"HSE06": 0.11, "DD-PBE0": 0.02, "r²SCAN": -0.07, "PBEsol": 0.02, "PBEsol on the mesh": -0.06}, "principal_values_in_HSE06_MHz": [16.6, 16.2, 16.2], "axis_of_b_in_HSE06": "0.58 -0.58 -0.58"}, {"nucleus": "⁷³Ge", "count": 4, "place_Å": "-2.83 2.84 2.83", "from_the_nearest_atom_with_the_most_spin_Å": 4.91, "neighbours": "4 Si at 2.39 to 2.40 Å", "spin_on_each_atom": {"HSE06": 0.017, "DD-PBE0": 0.019, "r²SCAN": 0.018, "PBEsol": 0.021, "PBEsol on the mesh": 0.021}, "spin_in_its_sphere_in_HSE06": {"s": 0.003, "p": 0.008, "d": 0.001}, "isotropic_a_MHz": {"HSE06": -3.38, "DD-PBE0": -3.47, "r²SCAN": -3.76, "PBEsol": -3.2, "PBEsol on the mesh": -3.95}, "axial_b_MHz": {"HSE06": -0.39, "DD-PBE0": -0.44, "r²SCAN": -0.44, "PBEsol": -0.45, "PBEsol on the mesh": -0.42}, "principal_values_in_HSE06_MHz": [-4.16, -2.99, -2.99], "axis_of_b_in_HSE06": "0.58 -0.58 -0.58"}, {"nucleus": "⁷³Ge", "count": 6, "place_Å": "0.00 2.82 0.00", "from_the_nearest_atom_with_the_most_spin_Å": 2.82, "neighbours": "4 Si at 2.40 to 2.46 Å and 1 V at 2.82 Å", "spin_on_each_atom": {"HSE06": 0.052, "DD-PBE0": 0.062, "r²SCAN": 0.062, "PBEsol": 0.067, "PBEsol on the mesh": 0.06}, "spin_in_its_sphere_in_HSE06": {"s": 0.001, "p": 0.024, "d": -0.001}, "isotropic_a_MHz": {"HSE06": -0.18, "DD-PBE0": -0.05, "r²SCAN": -0.78, "PBEsol": -0.01, "PBEsol on the mesh": 0.1}, "axial_b_MHz": {"HSE06": -1.26, "DD-PBE0": -1.38, "r²SCAN": -1.44, "PBEsol": -1.39, "PBEsol on the mesh": -1.3}, "principal_values_in_HSE06_MHz": [-2.69, 1.5, 0.66], "axis_of_b_in_HSE06": "0.71 0.00 -0.71"}, {"nucleus": "²⁹Si", "count": 12, "place_Å": "-4.18 1.38 4.18", "from_the_nearest_atom_with_the_most_spin_Å": 6.07, "neighbours": "4 Ge at 2.40 Å", "spin_on_each_atom": {"HSE06": 0.003, "DD-PBE0": 0.005, "r²SCAN": 0.005, "PBEsol": 0.008, "PBEsol on the mesh": 0.005}, "spin_in_its_sphere_in_HSE06": {"p": 0.001}, "isotropic_a_MHz": {"HSE06": -0.91, "DD-PBE0": -1.18, "r²SCAN": -1.29, "PBEsol": -1.43, "PBEsol on the mesh": -2.04}, "axial_b_MHz": {"HSE06": -0.17, "DD-PBE0": -0.23, "r²SCAN": -0.22, "PBEsol": -0.33, "PBEsol on the mesh": -0.17}, "principal_values_in_HSE06_MHz": [-1.24, -0.76, -0.72], "axis_of_b_in_HSE06": "0.70 0.12 -0.70"}, {"nucleus": "²⁹Si", "count": 12, "place_Å": "-1.40 -4.17 1.40", "from_the_nearest_atom_with_the_most_spin_Å": 4.62, "neighbours": "4 Ge at 2.39 to 2.40 Å", "spin_on_each_atom": {"HSE06": -0.003, "DD-PBE0": -0.001, "r²SCAN": -0.003, "PBEsol": 0.001, "PBEsol on the mesh": 0.001}, "spin_in_its_sphere_in_HSE06": {"p": -0.003}, "isotropic_a_MHz": {"HSE06": 0.57, "DD-PBE0": -0.31, "r²SCAN": 0.04, "PBEsol": -1.04, "PBEsol on the mesh": -0.45}, "axial_b_MHz": {"HSE06": 0.16, "DD-PBE0": 0.15, "r²SCAN": 0.17, "PBEsol": 0.16, "PBEsol on the mesh": 0.12}, "principal_values_in_HSE06_MHz": [0.9, 0.49, 0.33], "axis_of_b_in_HSE06": "0.65 0.41 -0.65"}], "agreement_between_methods": {"about": "Each is against HSE06. The overlap is 1 − Σ|s − s′|/Σ(|s| + |s′|) over all atoms, and is 1 where their spins are the same. The counts and the mean are over the shells above that have a principal value of 5 MHz or more in HSE06, and the mean is of the changes' sizes, in the principal value whose axis lies nearest to that of HSE06's largest.", "DD-PBE0": {"overlap_of_the_atoms'_spins": 0.92, "shells_with_the_same_sign_of_a": "2 of 2", "same_strongest_shell": true, "mean_change_in_the_largest_principal_value_percent": 20}, "r²SCAN": {"overlap_of_the_atoms'_spins": 0.95, "shells_with_the_same_sign_of_a": "2 of 2", "same_strongest_shell": false, "mean_change_in_the_largest_principal_value_percent": 42}, "PBEsol": {"overlap_of_the_atoms'_spins": 0.8, "shells_with_the_same_sign_of_a": "2 of 2", "same_strongest_shell": true, "mean_change_in_the_largest_principal_value_percent": 41}}, "host_crystal": {"space_group": "F-43m", "primitive_cell_Å": ["2.7734 -2.7734 0.0000", "-2.7734 0.0000 -2.7734", "2.7734 2.7734 0.0000"], "supercell_matrix": [[3, 6, 3], [3, 0, 3], [3, 0, -3]], "nearest_image_Å": 16.6}, "run_times": ["a rough start in PBEsol or PBEsol+U, an HSE06 relaxation, and the couplings in HSE06 and then in the three other methods, and in PBEsol on a mesh, in VASP (217 atoms): 12,295 s on 32 vCPUs (AMD EPYC)."]}